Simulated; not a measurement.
{"film": "amorphous In–Ga–Zn oxide (In:Ga:Zn = 10:1:1)", "defect": "one added H", "method": "Plane-wave PAW DFT in VASP 6.6.1, with the potentials In_d, Ga_d_GW, Zn, O and H, at 450 eV, in a periodic amorphous cell of about 72 metal atoms, made self-consistent at the one k-point (¼, ¼, ¼). Each run begins with a rough one in PBEsol, which in a charged cell gives a BRMIX warning, as it starts from neutral atoms. Every run is a single point at a structure that r²SCAN relaxed in our DFT code, in a cell that a learned potential had quenched. A defect's structure is a minimum from a search about one site. It needn't be the lowest there, nor its charge the stable one. The cell has one defect for about 100 O, and a uniform background cancels any charge. Its O are matched to the perfect film's by the least movement, which also names any vacant site, and a distance from the defect is from the nearest of that site and its H. The O K edge is the absorption of X-rays by one O's 1s electron, in the dipole approximation, as the mean of three polarisations. The cell is made self-consistent, without spin, with a whole 1s electron or half of one taken from that O and from the cell, in the meta-GGA r²SCAN or LAK. With that density held, the empty levels are found at four special k-points. A line's energy is its level, plus the cost in total energy of the whole hole in the same functional, plus one constant for each method, which puts crystalline ZnO's highest peak at 537.6 eV, the median of seven published spectra, which span 1.1 eV. Lines are Gaussians, 1 eV wide at half height, and there are no vibrations or excitations of a second electron. Everything is for 528 to 548 eV. The edge is where the cross-section first reaches 0.25 Mb, the mean energy is weighted by it, and a peak is a maximum that stands out by 3% of the highest. An initial-state shift is the depth of r²SCAN's 1s level with no hole, less the mean in the perfect cell. For that, the levels of the half of the atoms that lie furthest from the defect are aligned with the perfect cell's. The O is the hydroxyl's, or at a vacancy the one within 4 Å whose level the vacancy changes most, up or down. It's compared with the O at the same site of the perfect film. A film's spectrum would be the mean over all its O. The initial-state shifts aren't corrected for the charged defect's periodic images or background. In, Ga and Zn count as bonded to O within 2.65, 2.35 and 2.5 Å, and to H within 2.45, 2.2 and 2.25, and H to O within 1.3.", "film's_making": "The film is modelled by 7 cubic, periodic and stoichiometric cells of 177 atoms, with no surface and no hydrogen of their own. A learned potential cooled each from a melt, at 30 K/ps from 1,900 to 700 K, at no pressure. Most compositions were cooled more slowly, but those like this one then tend to crystallise. 1 more of this film's cells was dropped for beginning to crystallise. r²SCAN relaxed the cells to zero pressure, though a cube keeps a shear stress of about 1 GPa, and aged them: it put a vacancy (neutral, and +2) or a proton at each O, or a hydride beside each metal atom, relaxed, undid that and relaxed again, and kept any form that was over 0.04 eV lower with no O–O or metal–metal bond. A wider search can still find lower ones. A sputtered or ALD film isn't made so, and its structure may differ.", "known_errors": "At three sites in r²SCAN with a whole hole, a 3×3×3 mesh in place of the four k-points changed the cross-section by 1% on average, and moved the edge and peaks by at most 0.1 eV, though a faint peak can come or go. No larger cell was tried, and no second code has repeated a spectrum.", "lab_check": "Six measured peaks of crystalline β-Ga₂O₃, In₂O₃ and Mg(OH)₂ were compared with our nearest ones. On the scale that we had fixed beforehand, from the highest peaks of ZnO and MgO, r²SCAN's with a whole hole were 1.0 eV off on average, or 30% of the peaks' spacing, which misses our bar of 15%. That matched different peaks of MgO, so after seeing the spectra we set the scale here on ZnO alone. On it the miss is 0.5 eV (15%) with a whole hole in either functional, which is no fresh test. Half a hole does as well on the oxides, but gives no separate first peak in the hydroxide. The heights weren't checked, and we found no measured spectrum of a film like these or of a defect.", "series": "O K edges: added H atoms in amorphous In–Ga–Zn oxide (In:Ga:Zn = 10:1:1)", "cell": {"name": "cell 7, site 121", "atoms_with_no_defect": "In60 Ga6 Zn6 O105", "side_Å": 13.43, "film's_density_g/cm³": 6.57}, "charge": "+1", "hydrogen_is": "a hydroxyl", "atoms_within_4_Å_of_the_defect_or_described_below,_by_their_numbers_in_this_cell,_xyz_in_Å": "H 177: 0.00 0.00 0.00; O 84: 0.63 -0.16 0.75; O 87: -1.40 0.37 -1.06; Zn 68: -0.26 -1.37 2.04; In 24: 1.86 1.59 -1.36; In 51: -2.83 0.38 0.46; In 2: -0.60 -0.62 -2.82; O 78: 1.53 2.48 0.49; In 41: 2.56 -1.30 0.88; O 82: 1.34 0.10 -2.71; In 5: 1.33 1.41 2.32; O 75: -2.25 -1.13 1.90; O 123: -0.45 -3.08 1.00; O 131: 1.90 -2.53 -0.89; O 121: 3.34 -0.12 -0.79; O 130: 0.13 0.13 3.49; O 105: -1.13 -2.50 -2.19; O 77: 0.06 2.98 -1.90; In 16: -1.93 2.16 -2.21; O 125: 3.11 0.35 2.06; In 31: 0.06 -3.73 -1.02; O 164: 1.47 -2.32 2.73; O 116: -3.11 2.40 -0.34", "O": "atom 84", "is": "a hydroxyl's O", "neighbours_(and_how_many_O_each_metal_has)": "Zn at 1.99 Å (5 O), In at 2.25 Å (6 O), In at 2.33 Å (5 O); H at 0.988 Å", "from_the_defect_Å": 0.99, "in_the_perfect_film": "Zn at 1.91 Å (4 O), In at 2.13 Å (6 O), In at 2.21 Å (5 O), In at 2.50 Å (6 O)", "moved_from_there_Å": 0.28, "initial-state_shift_in_r²SCAN_eV": 0.74, "of_which_the_change_from_the_perfect_film_eV": 1.15, "absorption_in_the_perfect_film": {"cross-section_in_Mb_at_every_0.5_eV_from_528_eV": {"r²SCAN, whole hole": "0.00 0.00 0.00 0.01 0.03 0.08 0.17 0.35 0.59 0.77 0.86 0.86 0.75 0.66 0.59 0.50 0.54 0.62 0.67 0.72 0.73 0.74 0.75 0.71 0.67 0.61 0.56 0.51 0.46 0.43 0.37 0.32 0.31 0.32 0.31 0.31 0.31 0.30 0.30 0.30 0.29", "r²SCAN, half a hole": "0.00 0.00 0.01 0.03 0.07 0.13 0.25 0.40 0.55 0.73 0.96 1.01 0.80 0.68 0.67 0.64 0.63 0.64 0.73 0.80 0.85 0.90 0.90 0.89 0.82 0.77 0.75 0.70 0.63 0.53 0.43 0.40 0.40 0.39 0.37 0.37 0.37 0.36 0.35 0.33 0.33", "LAK, whole hole": "0.00 0.00 0.00 0.01 0.04 0.09 0.19 0.37 0.59 0.73 0.82 0.83 0.75 0.67 0.57 0.49 0.53 0.59 0.62 0.67 0.70 0.72 0.73 0.69 0.64 0.59 0.55 0.50 0.46 0.44 0.37 0.32 0.31 0.32 0.31 0.30 0.30 0.30 0.29 0.28 0.28"}, "peaks_in_eV_(and_Mb)": {"r²SCAN, whole hole": "533.3 (0.87), 538.9 (0.75)", "r²SCAN, half a hole": "533.3 (1.03), 538.8 (0.90)", "LAK, whole hole": "533.3 (0.84), 538.8 (0.73)"}, "edge_eV": {"r²SCAN, whole hole": 531.25, "r²SCAN, half a hole": 531.01, "LAK, whole hole": 531.18}, "mean_energy_eV": {"r²SCAN, whole hole": 538.26, "r²SCAN, half a hole": 538.42, "LAK, whole hole": 538.25}}, "absorption_with_the_defect": {"cross-section_in_Mb_at_every_0.5_eV_from_528_eV": {"r²SCAN, whole hole": "0.00 0.00 0.00 0.00 0.00 0.00 0.00 0.01 0.02 0.07 0.16 0.30 0.45 0.58 0.66 0.69 0.76 0.80 0.79 0.92 1.16 1.27 1.26 1.25 1.20 1.04 0.80 0.67 0.62 0.52 0.43 0.37 0.33 0.29 0.24 0.23 0.24 0.26 0.27 0.27 0.28", "r²SCAN, half a hole": "0.00 0.00 0.00 0.00 0.00 0.00 0.01 0.02 0.05 0.11 0.20 0.30 0.39 0.52 0.60 0.55 0.50 0.54 0.60 0.72 0.91 1.03 1.06 1.14 1.39 1.51 1.34 1.24 1.13 0.91 0.74 0.62 0.50 0.38 0.32 0.31 0.31 0.31 0.30 0.31 0.34", "LAK, whole hole": "0.00 0.00 0.00 0.00 0.00 0.00 0.00 0.01 0.02 0.07 0.15 0.28 0.43 0.57 0.67 0.72 0.77 0.81 0.80 0.88 1.09 1.24 1.21 1.19 1.15 1.02 0.82 0.67 0.60 0.53 0.44 0.38 0.34 0.30 0.26 0.23 0.24 0.26 0.27 0.27 0.28"}, "peaks_in_eV_(and_Mb)": {"r²SCAN, whole hole": "538.6 (1.27)", "r²SCAN, half a hole": "535.0 (0.60), 540.4 (1.52)", "LAK, whole hole": "538.6 (1.24)"}, "edge_eV": {"r²SCAN, whole hole": 533.34, "r²SCAN, half a hole": 533.25, "LAK, whole hole": 533.39}, "mean_energy_eV": {"r²SCAN, whole hole": 539.38, "r²SCAN, half a hole": 540.08, "LAK, whole hole": 539.4}}, "change_from_the_perfect_film_eV": {"edge": {"r²SCAN, whole hole": 2.08, "r²SCAN, half a hole": 2.24, "LAK, whole hole": 2.21}, "mean energy": {"r²SCAN, whole hole": 1.11, "r²SCAN, half a hole": 1.66, "LAK, whole hole": 1.15}}, "run_times": ["r²SCAN ground state, with core levels and field gradients, in VASP, 2 runs (177 to 178 atoms): 959 to 1,153 s each on 16 vCPUs (AMD EPYC).", "r²SCAN single point with a core hole, and its absorption at that density, in VASP, 2 runs (177 to 178 atoms): 1,499 to 4,918 s each on 16 vCPUs (AMD EPYC).", "r²SCAN single point with half a core hole, and its absorption at that density, in VASP, 2 runs (177 to 178 atoms): 1,673 to 3,512 s each on 16 vCPUs (AMD EPYC).", "LAK single point with a core hole, and its absorption at that density, in VASP, 2 runs (177 to 178 atoms): 2,006 to 3,556 s each on 16 vCPUs (AMD EPYC, Intel Xeon).", "LAK ground state, with core levels and field gradients, in VASP, 2 runs (177 to 178 atoms): 719 to 832 s each on 16 vCPUs (AMD EPYC)."]}